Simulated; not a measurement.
{"formula": "Bi4GeTe7", "space_group": "P-3m1", "property": "Seebeck coefficient against doping and temperature", "of": {"carriers": "electrons"}, "method": {"name": "Boltzmann equation at a constant relaxation time, on r²SCAN's bands with spin–orbit coupling and without rVV10", "program": "The DFT code and BoltzTraP2 26.3.1", "known_error": "In our tests on six undoped semimetals at 300 K, it had the wrong sign in four, and missed the measured coefficients by 9 to 177 μV/K. In later tests with the DFT code on ScAs and WSi₂, whose bands overlap by over 1 eV, it had the right signs, and missed their small coefficients by up to 7 μV/K. In our tests on 18 doped crystals with gaps under 1 eV in r²SCAN, it missed 76 measured coefficients by 24 μV/K in the median, and nine in ten by under 100. Our checks add no k-points between the lines that a note describes, so a value can occasionally be off by several times what they show, above all where many bands cross near an edge, as in a supercell."}, "notes": ["Each mass is that of one parabolic band with as many electrons and the same conductivity or Seebeck coefficient. Those are of the electrons alone, and count the undoped crystal's own among them.", "The values without an axis are for grains of all orientations side by side.", "While one sign of carrier conducts, the coefficient depends on how the relaxation time changes with energy, and not on its length. The second set of values has scattering in proportion to the density of states, which in doped crystals missed measurements by more, nearly always falling short, and sometimes had the wrong sign.", "Doping only moves the Fermi level in the static crystal's bands, which is crude at 10²¹ per cm³. Phonon drag and polarons are left out, and whether the crystal can be so doped or so heated isn't calculated.", "The remaining notes are on the crystal's structure and ground state.", "Without spin–orbit coupling, the gap in r²SCAN+rVV10 of a compound of Pb, Bi or Po can be far wider than the real one, as it is in PbTe and Bi₂Te₃.", "With spin–orbit coupling a gap in r²SCAN+rVV10 is usually too narrow, so it needn't be nearer the real one than the gap without."], "caution": "Some of these results are doubtful; see the notes after them.", "values": {"net_doping_per_cm3": [1e+18, 1e+19, 1e+20, 1e+21], "seebeck_coefficient_microvolt_per_K": {"300 K": [-43, -134, -58, null], "600 K": [20, -38, -101, null], "900 K": [2, -16, -106, null]}, "seebeck_coefficient_with_scattering_by_density_of_states_microvolt_per_K": {"300 K": [-23, -47, -26, null], "600 K": [-39, -44, -42, null], "900 K": [-48, -49, -49, null]}, "seebeck_coefficient_by_axis_microvolt_per_K": {"a": {"300 K": [-51, -135, -58, null], "600 K": [-1, -54, -101, null], "900 K": [-18, -34, -108, null]}, "c": {"300 K": [166, -108, -40, null], "600 K": [270, 221, -101, null], "900 K": [null, null, -57, null]}}, "conductivity_over_relaxation_time_1e18_per_ohm_m_s": {"300 K": [0.57, 1.3, 7.5, null], "600 K": [2.3, 2.5, 7.1, null], "900 K": [4.9, 5.0, 7.5, null]}, "conductivity_over_relaxation_time_by_axis_1e18_per_ohm_m_s": {"a": {"300 K": [0.82, 1.9, 11, null], "600 K": [3.3, 3.5, 10, null], "900 K": [6.8, 6.9, 11, null]}, "c": {"300 K": [0.065, 0.1, 0.63, null], "600 K": [0.54, 0.44, 0.61, null], "900 K": [null, null, 1.0, null]}}, "undoped_seebeck_coefficient_microvolt_per_K": {"300 K": 4, "600 K": 27, "900 K": 4}, "undoped_seebeck_coefficient_with_scattering_by_density_of_states_microvolt_per_K": {"300 K": -15, "600 K": -38, "900 K": -48}, "undoped_seebeck_coefficient_by_axis_microvolt_per_K": {"a": {"300 K": -6, "600 K": 6, "900 K": -16}, "c": {"300 K": 229, "600 K": 274, "900 K": null}}, "undoped_conductivity_over_relaxation_time_1e18_per_ohm_m_s": {"300 K": 0.54, "600 K": 2.3, "900 K": 4.9}, "undoped_conductivity_over_relaxation_time_by_axis_1e18_per_ohm_m_s": {"a": {"300 K": 0.78, "600 K": 3.2, "900 K": 6.8}, "c": {"300 K": 0.07, "600 K": 0.55, "900 K": null}}, "undoped_carriers_of_each_sign_per_cm3": {"300 K": 2.1e+18, "600 K": 1.4e+19, "900 K": 4.1e+19}, "fermi_level_above_the_conduction_band_bottom_eV": {"300 K": [0.0, 0.05, 0.19, null], "600 K": [0.02, 0.04, 0.17, null], "900 K": [0.05, 0.06, 0.15, null]}, "conductivity_mass_in_electron_masses": {"300 K": [0.2, 0.22, 0.38, null], "600 K": [0.3, 0.31, 0.4, null], "900 K": [0.39, 0.4, 0.45, null]}, "seebeck_mass_in_electron_masses": {"300 K": [0.27, 0.29, 0.42, null], "600 K": [0.35, 0.36, 0.42, null], "900 K": [0.42, 0.42, 0.46, null]}, "highest_power_factor_over_relaxation_time_1e10_W_per_m_K2_s": {"300 K": 3.6, "600 K": null, "900 K": null}, "doping_at_that_power_factor_per_cm3": {"300 K": 7e+20, "600 K": null, "900 K": null}, "seebeck_coefficient_at_that_power_factor_microvolt_per_K": {"300 K": -36, "600 K": null, "900 K": null}, "with_a_coefficient_of_at_least_100_microvolt_per_K": {"highest_power_factor_over_relaxation_time_1e10_W_per_m_K2_s": {"300 K": 2.9, "600 K": 7.2, "900 K": 14}, "doping_at_that_power_factor_per_cm3": {"300 K": 3e+19, "600 K": 1e+20, "900 K": 3e+20}, "seebeck_coefficient_at_that_power_factor_microvolt_per_K": {"300 K": -100, "600 K": -101, "900 K": -101}}, "gap_of_these_bands_eV": 0.0}, "structure": {"cell": {"a": 4.359, "c": 24.436}, "sites": [["Bi", "2d", "1/3", "2/3", 0.1523], ["Bi", "2d", "1/3", "2/3", 0.4159], ["Ge", "1a", 0, 0, 0], ["Te", "1b", 0, 0, 0.5], ["Te", "2c", 0, 0, 0.2231], ["Te", "2d", "1/3", "2/3", 0.6549], ["Te", "2d", "1/3", "2/3", 0.9329]], "relaxed_in": "r²SCAN+rVV10", "starting_structure": "a calculated one from the Materials Project"}, "ground_state": {"method": "r²SCAN+rVV10", "program": "dft", "energy_above_hull_meV_per_atom": 11, "magnetic_order": "none"}, "notes_on_the_results": {"notes": ["The undoped crystal's own electrons and holes change the coefficient by 10 μV/K or more up to 10¹⁹ per cm³ at 300 K, up to 10¹⁹ at 600 K and up to 10²⁰ at 900 K, and the second set's often at heavier doping and lower temperature too. Those values, of which some even have their sign reversed, hang on the gap, and on giving electrons and holes the same relaxation time. r²SCAN can close a real gap. HSE06 gives these bands a gap of 0.01 eV.", "The bands have next to no gap or overlap, against a gap of 0.81 eV without spin–orbit coupling. A narrow gap or an overlap can change much with the method, and these results with it.", "The sums count the calculated bands' states within 1.2 eV of the band edges, with BoltzTraP2's limit on the Fermi function's argument (fd._FD_XMAX) set to 60. For the second set, our script finds the mean squared velocity at each energy in bins of 0.005 meV, on up to eight randomly shifted k-meshes.", "BoltzTraP2 interpolated the bands from 737 k-points that symmetry leaves distinct, and misses further points near the edges by about 2 meV. The crystal's lattice planes lie up to 24.4 Å apart, so each k-point near a band edge was put on a line of 16 across the zone, at right angles to those planes. As a check, the sums were repeated with lines of half as many, and with a Fourier series that is smoother from one line to the next, and on a coarser mesh of the interpolated bands, each time with other random shifts. That changes the given tables of Seebeck coefficients and conductivities by 5% or less, with a coefficient's size taken as at least 86 μV/K and at most 500. Any that it changes by over 5%, or doesn't give, is null, as is an axis's coefficient wherever its conductivity is. So is any mass or power factor that rests on one, or itself changes by over 10%, or whose best doping isn't settled.", "The undoped values hang on the gap, and the coefficient above all on the assumption that electrons and holes have the same relaxation time. At 300, 600 and 900 K the two sets disagree even in its sign, so the bands alone don't settle it.", "A Seebeck coefficient is also null where the Fermi level would lie over 0.5 eV beyond the gap, which wasn't calculated.", "The highest power factor is sought among the dopings of 10¹⁷ to 10²¹ per cm³ that give the coefficient the carriers' own sign, and leave the Fermi level within 0.5 eV of the gap. At 300 K it is still rising at one of those limits. At 300 K its coefficient is under 100 μV/K in size, so the carriers' own conduction of heat would leave a poor thermoelectric."]}, "run_times": {"this_property": ["r²SCAN single point, 2 runs (12 atoms): 7 s (27 k-points) and 13 s (144 k-points) on 4 vCPUs (AMD EPYC).", "r²SCAN single point with band energies (12 atoms, 98 k-points, bands at 39 k-points): 8 s on 16 vCPUs (AMD EPYC).", "r²SCAN single point with band energies (12 atoms, 98 k-points, bands at 3 k-points): 11 s on 4 vCPUs (AMD EPYC).", "r²SCAN+SOC single point with band energies, 7 runs (12 atoms, 98 k-points): from 19 s (bands at 3 k-points) to 7.7 min (bands at 212 k-points) on 16 vCPUs, summing to 17 min.", "BoltzTraP2, band interpolation and Boltzmann transport, 4 runs (12 atoms, 13 bands): from 21 s (373 irreducible k-points) to 51 s (737 irreducible k-points) on 4 vCPUs (Intel Xeon), summing to 2.6 min.", "Together these used 4.8 vCPU-hours."]}}